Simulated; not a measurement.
{"material": "amorphous Ti₃₃Pb₂₈Nb₂₀Si₁₉ oxide", "nominal_atomic_percent": {"Nb": 7.09, "O": 64.54, "Pb": 9.93, "Si": 6.74, "Ti": 11.7}, "how_its_cells_were_made": "The learned potential PET-MAD-S 1.6 cooled 6 melts of about 100 atoms (starting temperature 3500 to 4100 K) at 77 to 90 K/ps, with its pressure corrected to DFT's, to 45% of their starting temperature, and then to 300 K in a few ps. VASP, in r²SCAN+rVV10 without spin, then relaxed each glass's atoms and volume at 0 K. Springs kept the hot anions from pairing. So fast a quench leaves more disorder than a real glass has, and the composition may really crystallise or unmix.", "cell": "Number 1 of 6. One cell's values scatter about the glass's.", "atoms_in_the_cell": {"Nb": 8, "O": 66, "Pb": 10, "Si": 6, "Ti": 12}, "structure": {"method": "A learned potential's quench, last relaxed in r²SCAN+rVV10 by our DFT code.", "cubic_cell_side_angstrom": 11.372, "positions_angstrom": {"Nb": [[0.6, 0.24, 1.42], [4.33, 0.31, 1.34], [7.93, 10.67, 5.29], [8.71, 8.18, 7.28], [8.12, 4.6, 6.43], [10.89, 4.63, 4.95], [10.6, 3.81, 1.46], [8.73, 5.41, 9.9]], "O": [[7.69, 1.12, 10.31], [7.15, 10.47, 3.52], [7.83, 9.88, 7.36], [11.18, 8.14, 11.28], [3.69, 1.72, 5.8], [4.12, 7.39, 6.58], [6.15, 3.63, 0.27], [5.55, 8.38, 2.38], [2.45, 0.79, 1.28], [2.65, 5.66, 2.76], [7.34, 6.23, 10.93], [3.72, 7.12, 0.78], [4.84, 2.07, 2.19], [9.55, 0.23, 6.5], [11.26, 9.99, 4.89], [10.68, 2.27, 5.56], [9.82, 5.4, 0.42], [4.72, 11.24, 3.19], [8.9, 3.25, 1.86], [0.8, 9.86, 1.81], [10.14, 4.69, 6.82], [8.21, 6.67, 6.31], [1.25, 0.13, 6.25], [8.5, 8.42, 0.78], [8.82, 8.97, 5.3], [5.65, 8.38, 11.09], [10.32, 8.28, 2.73], [6.14, 9.28, 5.47], [9.99, 11.01, 1.06], [4.87, 6.35, 4.18], [10.53, 8.33, 7.18], [4.38, 1.84, 11.25], [10.94, 6.4, 4.58], [7.78, 5.04, 8.28], [3.67, 9.04, 4.45], [8.89, 4.57, 4.65], [1.23, 4.26, 5.84], [3.78, 9.81, 1.03], [8.48, 7.63, 9.12], [0.82, 11.37, 10.8], [4.98, 4.5, 2.26], [5.81, 8.55, 8.33], [1.86, 8.6, 6.29], [10.57, 5.86, 9.42], [7.75, 9.98, 10.18], [8.63, 3.65, 10.25], [3.74, 4.68, 7.18], [9.2, 0.38, 4.05], [0.43, 10.21, 8.41], [2.83, 0.22, 8.9], [8.28, 2.67, 6.73], [5.76, 11.25, 8.95], [0.72, 5.34, 1.16], [11.23, 3.85, 3.23], [3.82, 4.23, 4.7], [3.93, 10.17, 6.85], [6.57, 0.35, 6.05], [2.75, 8.8, 9.62], [3.35, 4.02, 0.44], [5.95, 11.18, 0.37], [11.35, 2.31, 0.69], [10.39, 2.06, 8.25], [6.27, 4.77, 6.03], [1.82, 6.1, 10.51], [0.36, 0.94, 3.2], [2.2, 2.37, 7.62]], "Pb": [[6.58, 2.88, 9.51], [0.31, 4.02, 8.29], [7.29, 5.04, 1.62], [8.15, 0.79, 1.93], [4.17, 7.19, 9.32], [2.3, 2.11, 10.36], [1.08, 8.17, 3.62], [5.55, 1.86, 4.54], [9.92, 0.19, 9.62], [8.66, 7.26, 3.89]], "Si": [[4.05, 5.2, 3.38], [4.74, 3.22, 0.99], [6.7, 11.2, 10.28], [4.65, 8.43, 1.02], [9.69, 1.84, 6.81], [3.47, 8.8, 6.03]], "Ti": [[0.07, 6.36, 11.01], [7.47, 8.21, 10.69], [10.21, 9.07, 1.16], [2.57, 5.63, 0.83], [5.86, 10.05, 7.49], [5.41, 9.56, 3.8], [4.7, 5.7, 5.92], [1.79, 10.25, 9.6], [2.84, 3.45, 6.24], [0.41, 9.63, 6.62], [2.75, 0.64, 7.04], [10.9, 0.5, 4.73]]}}, "density": {"method": "The volume that VASP's r²SCAN+rVV10 gave after the learned potential's quench.", "known_error": "It was 4% from the measured density (root mean square) in 45 oxide glasses and dense films.", "g_per_cm3": 5.21}, "thermal_conductivity": {"method": "Calculated by the harmonic theory of Allen and Feldman, in r²SCAN+rVV10 without spin, by our plane-wave PAW DFT code. That relaxed the cell's atoms again at its volume, to 0.003 eV/Å, and found its force constants by perturbation theory, at 500 eV and Γ. They were interpolated to 4×4×4 wavevectors, with the long-ranged forces of the Born charges. A mode's diffusivity sums its couplings to the others by the heat flux, and we gave that sum's delta function a Gaussian's standard deviation of 1.1 meV, which is four spacings of the lower half of the modes. The modes have Bose–Einstein statistics, and the structure is frozen at every temperature. Anharmonicity, the long free paths of sound waves, any electrons' heat and a film's interfaces are left out.", "known_error": "It usually reads low, and it failed its check on films. For about 55 bulk oxide glasses at room temperature, it gave a median 0.8 of the measured value, and 0.65 to 1.1 for eight in ten. About a quarter of those were measured as diffusivities, which we multiplied by our own heat capacities. For 19 oxide and nitride films the median was 0.8 too, but that range was 0.5 to 1.6, and it predicted the changes between one laboratory's films no better than assuming none. In–Zn and In–Ga–Zn oxides read 0.45 to 0.75, and no oxide of Hf or Zr could be checked. Other temperatures are nearly unchecked, and the cold values can be much lower still, as Si₃N₄'s was at 100 K.", "at_300_k_w_per_m_k": 0.675, "along_x_y_and_z_at_300_k_w_per_m_k": [0.722, 0.659, 0.643], "by_temperature_w_per_m_k": {"100 K": 0.347, "150 K": 0.471, "200 K": 0.56, "250 K": 0.626, "300 K": 0.675, "400 K": 0.738, "500 K": 0.775, "600 K": 0.798}}, "dielectric_response": {"method": "Perturbation theory in r²SCAN+rVV10 by our DFT code, on a shifted 2×2×2 mesh, with the ions' part from the harmonic modes at Γ. One soft mode can dominate that part in a cell.", "known_error": "These weren't themselves checked against measurements. In 356 oxide cells both constants were a median 2% above those of a method in VASP, whose static constant erred by about 25% against measured oxides. That one was 1.6 to 1.8 times too high for five of nine films with much La or Zr, and only 0.4 to 0.6 of the four highest measured constants, those of Nb₂O₅, SrTa₂O₆, LaLuO₃ and a bismuth borate.", "electronic_dielectric_constant": 4.43, "static_dielectric_constant": 18.8, "mean_born_charges_e": {"Nb": 6.03, "O": -2.42, "Pb": 3.23, "Si": 3.77, "Ti": 4.7}}, "run_times": ["r²SCAN+rVV10 relaxation, perturbation theory with a field and Allen–Feldman sums in our DFT code (102 atoms): 732 s on 16 vCPUs (Intel Xeon)."]}